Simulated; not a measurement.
{"material": "anatase TiO₂ with 1 Ga for Ti and 1 Ta for Ti in 16 formula units, in the lowest arrangement found, stress-free", "wanted": "its permittivity, soft modes and gap, as a capacitor's dielectric", "series": ["anatase TiO₂ with 1 M for Ti and 1 Ta for Ti in 16 formula units, in the lowest arrangement found, stress-free: M changes", "anatase TiO₂ with 1 Ga for Ti in 16 formula units, made neutral, in the lowest arrangement found, stress-free: what makes it neutral changes", "anatase TiO₂ with 1 Ga for Ti and 1 M for Ti in 16 formula units, in the lowest arrangement found, stress-free: M changes", "anatase TiO₂ with n times 1 Ga for Ti and 1 Ta for Ti, in the lowest arrangement found, stress-free: the share changes"], "method": "Plane-wave PAW DFT in VASP 6.6.1 (a patched build, r10), at 0 K and without spin, in a neutral periodic cell, Ti₁₄GaTaO₃₂. It has a cutoff of 600 eV, mostly the GW potentials, a correction for Pulay stress, and 4 k-points, moved a quarter of a step off Γ. The learned potential PET-MAD relaxed all 5 distinct arrangements of the added and missing atoms. It then searched for distortions from 184 shaken starts, and PBEsol relaxed its lowest 5 minima and went on from the lowest. The arrangements had two searches, of which the second and longer favoured symmetric ones, and replaced the first only if PBEsol put it 3 meV per formula unit lower. As the cell repeats, its added Ga and Ta atoms form endless rows of sites under 4 Å apart. Each functional relaxed the atoms and the lattice itself, and went on downhill wherever a vibration at Γ was unstable, alone or with a strain, whose stiffness was taken from the learned potential. So only distortions with this cell's period were tried. Force constants are by central differences: along all 141 directions in PBEsol, and along the soft and polar ones (19 in r²SCAN+rVV10 and 20 in the LDA) in the others, with PBEsol's between the rest. Optical permittivities and Born charges are by perturbation theory, which VASP doesn't have for meta-GGAs. So each permittivity that is labelled r²SCAN+rVV10 has that functional's structure and forces, but PBEsol's optical part and Born charges on that structure. For fields of 1 MV/cm, the atoms are relaxed at fixed strain under the field's forces on their zero-field Born charges, with the symmetry that the field leaves. Gaps are on a finer mesh through Γ. A hybrid's is for the r²SCAN+rVV10 structure, as PBEsol's gap there plus the hybrid's change from it on a coarse mesh. The dielectric-dependent hybrid is PBE0 with its share of exact exchange set to 1 over PBEsol's mean optical permittivity there. In r²SCAN+rVV10 the force on an atom of Ga has a numerical ripple as it crosses the real-space grid. That was measured by sliding the whole crystal rigidly, at one k-point, and taken off the force constants, though some of it remains in the structure and in the values in a field. ", "definitions": "Permittivities are relative and at fixed strain, for one domain with classical ions at 0 K, and have no part from moving walls, hopping defects or carriers. a, b and c are the conventional axes of the ideal anatase structure, as this cell deforms them. Where it shears them, values along a, b and c are along the three perpendicular directions that lie nearest to them. A mean is a third of the trace. A numerical range is for every force constant being 0.1 eV/Å² stiffer or softer, and a permittivity is given as over a value where a direction that carries a dipole is too flat to resolve. The permittivity between two fields is the change in electric displacement over the change in field, each applied to the relaxed cell. An axis's soft mode is the lowest transverse vibration that gives at least a tenth of the ions' permittivity along it, or else the one that gives most. Where several give about a tenth, a slight change in the forces can change which that is. A negative frequency is an imaginary one. A polar distortion is one that allows a polarisation which the ions on their ideal sites wouldn't, and may be only a dopant's off-centring. Shifts are from the nearest ideal sites, less the anions' mean shift. Their polarisation has no part from the electrons, and includes that of the atoms that move around a dopant or vacancy, which isn't ferroelectricity. Space groups hold within 0.012 Å, and coordinations are Hoppe's effective ones. A cell's framework is the bonds of the cations on Ti's sites, up to 1.3 times each one's mean length. The cell counts as its phase while it keeps most of the ideal framework's bonds, gains few others, and keeps roughly its shape, so it may be tilted, distorted, or rebuilt around a dopant.", "known_errors": ["Against measurements, where the first method is judged by marks that were set beforehand. In these checks alone, a cell with any polar distortion counts as having a 1/ε of 0, since none of the measured crystals is ferroelectric.", "1/ε of rutile, anatase, SnO₂ and GeO₂ at room temperature, in r²SCAN+rVV10, PBEsol and the LDA: 7 values are off by a mean 27%, 31% and 21%, or with signs −23%, −31% and −19% (mark 20%). That misses.", "1/ε of rutile, titanates and BaZrO₃ under 50 K, in r²SCAN+rVV10, PBEsol and the LDA: 6 values are off by a mean 32%, 49% and 31%, or with signs −27%, −49% and −2.7% (mark 20%). That misses.", "1/ε between undoped oxides or their axes, in r²SCAN+rVV10, PBEsol and the LDA: 20 changes are off by 23%, 24% and 26% of their mean size (mark 50%); the sign is right in 20, 20 and 20 of 20 (mark 80%). That passes. Scored again afterwards, with each polar cell's own permittivity: 20 changes are off by 24%, 26% and 26% of their mean size; the sign is right in 20, 19 and 20 of 20.", "1/ε with doping or alloying, in rutile, perovskites and MgO, where Al in rutile has only a sign, in r²SCAN+rVV10, PBEsol and the LDA: 7 changes are off by 132%, 122% and 136% of their mean size (mark 50%); the sign is right in 8, 5 and 7 of 10 (mark 80%). That misses. Scored again afterwards, with each polar cell's own permittivity: 7 changes are off by 62%, 72% and 63% of their mean size; the sign is right in 8, 6 and 7 of 10.", "SrTiO₃'s permittivity between ±1 MV/cm at room temperature, from a fit that is probably extrapolated, and which of two directions in rutile a field lowers more, in r²SCAN+rVV10, PBEsol and the LDA: 1 value is off by 39%, 54% and 17%, or with signs 39%, 54% and 17% (mark 30%); the sign is right in 1, 1 and 1 of 1 (mark 100%). That misses.", "Undoped oxides' soft modes at room temperature, in r²SCAN+rVV10, PBEsol and the LDA: 11 values are off by a mean 17%, 27% and 15%, or with signs −14%, −27% and −9% (mark 15%). That misses.", "Undoped oxides' lattice constants at room temperature, in r²SCAN+rVV10, PBEsol and the LDA: 12 values are off by a mean 0.2%, 0.3% and 1.2%, or with signs −0.2%, −0.3% and −1.2% (mark 0.5%). That passes.", "Undoped oxides' optical permittivity, which for the first method is PBEsol's on its structure, in r²SCAN+rVV10, PBEsol and the LDA: 7 values are off by a mean 15%, 16% and 15%, or with signs 15%, 16% and 15% (mark 10%). That misses.", "Undoped oxides' gaps, mostly optical ones, in HSE06, the dielectric-dependent hybrid, r²SCAN+rVV10, PBEsol and the LDA: 18 values are off by a mean 8%, 6%, 29%, 42% and 40%, or with signs −2.6%, 3.0%, −29%, −42% and −40% (mark 10%); 11 changes are off by 38%, 20%, 38%, 48% and 43% of their mean size (mark 50%); the sign is right in 10, 11, 10, 9 and 10 of 11 (mark 80%). That passes.", "A ferroelectric cell's permittivity is that of one frozen domain. So a dopant or strain that makes it more polar can lower it here, and yet raise it at room temperature, by bringing the Curie point nearer. No such permittivity has a check against measurements.", "A finer k-mesh moved a soft mode's force constant by up to 0.1 eV/Å² in rutile, anatase and SrTiO₃, which is about 3% of a permittivity of 100, and 30% of one of 1,000. Equivalent axes can differ by as much. Four cases were repeated whole on finer meshes, which moved their gaps by under 1%.", "In the first 63 repeats in Quantum ESPRESSO, with other potentials, PBEsol's 1/ε differed by a median 3%. Soft crystals differed more: KTaO₃'s permittivity was about 330 here and 2,500 there, and BaO's 109 and 75.", "A doped cell is one arrangement, and not an average over them. So the arrangement, and the cell's shape, can decide the sign of a change, and of a trend with the share.", "The learned potential slightly favours polar forms. Of the first 135 cells that were searched again from another seed, two ended lower, by 1 and 4 meV per formula unit. "], "static_permittivity_along_a_b_c": {"r²SCAN+rVV10": [50.4, 53.1, 25.1], "PBEsol": [55.0, 58.8, 26.6], "LDA": [46.5, 48.5, 24.9]}, "mean_static_permittivity": {"r²SCAN+rVV10": 42.9, "PBEsol": 46.8, "LDA": 40.0}, "optical_permittivity_along_a_b_c": {"PBEsol on the r²SCAN+rVV10 structure": [6.54, 6.56, 6.0], "PBEsol": [6.52, 6.55, 6.0], "LDA": [6.56, 6.58, 6.0]}, "along b (the most polarisable axis in PBEsol)": {"static_permittivity's_numerical_range": {"r²SCAN+rVV10": [52.4, 53.9], "PBEsol": [57.8, 59.8], "LDA": [47.9, 49.2]}, "permittivity_between_fields_of_±1_MV_per_cm": {"r²SCAN+rVV10": 52.7, "PBEsol": 58.0, "LDA": 48.2}, "polarisation_gained_in_each_field_uC_per_cm2": {"r²SCAN+rVV10": [4.58, 4.58], "PBEsol": [5.04, 5.04], "LDA": [4.18, 4.18]}, "energy_stored_in_each_field_J_per_cm3": {"r²SCAN+rVV10": [2.28, 2.28], "PBEsol": [2.5, 2.5], "LDA": [2.09, 2.09]}}, "soft_mode_along_a_b_c_per_cm": {"r²SCAN+rVV10": [248, 249, 327], "PBEsol": [235, 237, 315], "LDA": [248, 247, 333]}, "its_share_of_the_ions'_permittivity": {"r²SCAN+rVV10": [0.73, 0.59, 0.35], "PBEsol": [0.71, 0.54, 0.45], "LDA": [0.65, 0.53, 0.34]}, "the_cell's_lowest_and_highest_optical_vibration_per_cm": {"PBEsol": [65, 856]}, "gap_eV": {"r²SCAN+rVV10": 2.6, "PBEsol": 2.21, "LDA": 2.18, "HSE06": 3.76, "dielectric-dependent hybrid": 3.63}, "dielectric-dependent_hybrid's_share_of_exact_exchange": 0.157, "space_group": {"r²SCAN+rVV10": "Pmm2, barely polar", "PBEsol": "Pmm2, barely polar", "LDA": "Pmm2, barely polar"}, "a_b_c_A": {"r²SCAN+rVV10": [3.78, 3.778, 9.591], "PBEsol": [3.776, 3.773, 9.628], "LDA": [3.747, 3.745, 9.541]}, "angles_deg": {"r²SCAN+rVV10": [90.0, 90.0, 90.0], "PBEsol": [90.0, 90.0, 90.0], "LDA": [90.0, 90.0, 90.0]}, "volume_per_formula_unit_A3": {"r²SCAN+rVV10": 34.24, "PBEsol": 34.29, "LDA": 33.47}, "mean_polar_shift_of_Ti_along_a_b_c_A": {"r²SCAN+rVV10": [0.0, 0.0, 0.002], "PBEsol": [0.0, 0.0, 0.002], "LDA": [0.0, 0.0, 0.002]}, "polarisation_of_the_ions'_shifts_by_formal_charges_uC_per_cm2": {"r²SCAN+rVV10": 0.4, "PBEsol": 0.3, "LDA": 0.3}, "what_explains_them_in_r²SCAN+rVV10": {"by_element": {"Ti": {"mean_bond_A": 1.946, "shortest_bond_A": 1.889, "coordination": 5.9, "largest_shift_A": 0.08, "mean_PBEsol_born_charge_along_a_b_c_e": [6.49, 6.43, 5.57]}, "Ga": {"mean_bond_A": 1.967, "shortest_bond_A": 1.938, "coordination": 5.9, "largest_shift_A": 0.0, "mean_PBEsol_born_charge_along_a_b_c_e": [3.87, 3.98, 3.96]}, "Ta": {"mean_bond_A": 1.967, "shortest_bond_A": 1.939, "coordination": 5.9, "largest_shift_A": 0.0, "mean_PBEsol_born_charge_along_a_b_c_e": [6.14, 7.33, 6.86]}, "O": {"largest_shift_A": 0.05, "mean_PBEsol_born_charge_along_a_b_c_e": [-3.15, -3.17, -2.78]}}, "framework's_bonds": {"ideal": 96, "lost": 0, "new": 0}, "valence_edge": {"over_the_mean_potential_at_the_oxygen_cores_eV": 122.29, "elements'_shares": {"O": 0.97}}, "conduction_edge": {"over_the_mean_potential_at_the_oxygen_cores_eV": 124.89, "elements'_shares": {"Ti": 0.97}}}, "changes": {"from": "anatase TiO₂, stress-free", "1000 over the mean static permittivity": {"r²SCAN+rVV10": 2.3, "PBEsol": 2.1, "LDA": 2.6, "methods_agree_on_the_sign": "yes"}, "the permittivity between fields of ±1 MV/cm along the most polarisable axis": {"r²SCAN+rVV10": -4.6, "PBEsol": -4.6, "LDA": -4.9, "methods_agree_on_the_sign": "yes"}, "the gap, in eV": {"r²SCAN+rVV10": 0.05, "PBEsol": 0.07, "LDA": 0.07, "HSE06": 0.07, "dielectric-dependent hybrid": 0.13, "methods_agree_on_the_sign": "yes"}}, "r²SCAN+rVV10_structure": {"cell_A": [[7.56, 0.0, 0.0], [0.0, 7.556, 0.0], [0.0, 0.0, 9.591]], "fractional_positions": {"Ti": "0.0011 0.0000 0.9995; 0.2500 0.2520 0.5039; 0.0034 0.2486 0.2501; 0.2500 0.0000 0.7485; 0.0060 0.5000 0.0051; 0.2500 0.7480 0.5039; 0.0034 0.7514 0.2501; 0.4989 0.0000 0.9995; 0.7500 0.2457 0.4919; 0.4966 0.2486 0.2501; 0.7500 0.0000 0.7517; 0.4940 0.5000 0.0051; 0.7500 0.7543 0.4919; 0.4966 0.7514 0.2501", "Ga": "0.2500 0.5000 0.7501", "Ta": "0.7500 0.5000 0.7504", "O": "0.0009 0.0000 0.2080; 0.2500 0.2478 0.7066; 0.0000 0.2486 0.4563; 0.2500 0.0000 0.9580; 0.2500 0.0000 0.5424; 0.9988 0.2492 0.0435; 0.2500 0.2504 0.2910; 0.9986 0.0000 0.7934; 0.0007 0.5000 0.2089; 0.2500 0.7522 0.7066; 0.0000 0.7514 0.4563; 0.2500 0.5000 0.9627; 0.2500 0.5000 0.5403; 0.9988 0.7508 0.0435; 0.2500 0.7496 0.2910; 0.0001 0.5000 0.7954; 0.4991 0.0000 0.2080; 0.7500 0.2476 0.7049; 0.5000 0.2486 0.4563; 0.7500 0.0000 0.9568; 0.7500 0.0000 0.5405; 0.5012 0.2492 0.0435; 0.7500 0.2488 0.2912; 0.5014 0.0000 0.7934; 0.4993 0.5000 0.2089; 0.7500 0.7524 0.7049; 0.5000 0.7514 0.4563; 0.7500 0.5000 0.9596; 0.7500 0.5000 0.5397; 0.5012 0.7508 0.0435; 0.7500 0.7512 0.2912; 0.4999 0.5000 0.7954"}}, "run_times": ["a search with the learned potential PET-MAD (48 atoms): 178 s on 16 vCPUs (AMD EPYC).", "a search with the learned potential PET-MAD (48 atoms): 331 s on 32 vCPUs (AMD EPYC).", "PBEsol relaxation in VASP, 6 runs (48 atoms): 147 to 332 s each on 32 vCPUs (AMD EPYC, Intel Xeon).", "PBEsol forces on displaced atoms in VASP, 4 runs (48 atoms): 1,989 to 2,657 s each on 32 vCPUs (AMD EPYC).", "r²SCAN+rVV10 relaxation in VASP (48 atoms): 1,465 s on 32 vCPUs (AMD EPYC).", "PBEsol permittivity and Born charges by perturbation theory in VASP, 2 runs (48 atoms): 1,846 to 2,952 s each on 32 vCPUs (AMD EPYC, Intel Xeon).", "r²SCAN+rVV10 forces on displaced atoms in VASP, 3 runs (48 atoms): 1,039 to 2,351 s each on 32 vCPUs (AMD EPYC).", "r²SCAN+rVV10 forces on a crystal that slides across the grid in VASP (48 atoms): 2,306 s on 16 vCPUs (Intel Xeon).", "r²SCAN+rVV10 relaxation under constant forces in VASP (48 atoms): 1,102 s on 32 vCPUs (Intel Xeon).", "r²SCAN+rVV10 levels on a fine mesh in VASP (48 atoms): 1,464 s on 32 vCPUs (AMD EPYC).", "PBEsol relaxation under constant forces in VASP (48 atoms): 416 s on 32 vCPUs (AMD EPYC).", "PBEsol levels on a fine mesh in VASP, 2 runs (48 atoms): 1,061 to 1,139 s each on 32 vCPUs (AMD EPYC).", "LDA relaxation in VASP (48 atoms): 574 s on 32 vCPUs (AMD EPYC).", "LDA forces on displaced atoms in VASP, 2 runs (48 atoms): 256 to 1,676 s each on 32 vCPUs (AMD EPYC, Intel Xeon).", "LDA permittivity and Born charges by perturbation theory in VASP (48 atoms): 2,901 s on 32 vCPUs (AMD EPYC).", "LDA relaxation under constant forces in VASP (48 atoms): 251 s on 32 vCPUs (AMD EPYC).", "LDA levels on a fine mesh in VASP (48 atoms): 1,263 s on 32 vCPUs (AMD EPYC).", "HSE06 single point in VASP (48 atoms): 2,619 s on 32 vCPUs (Intel Xeon).", "dielectric-dependent hybrid single point in VASP (48 atoms): 2,233 s on 32 vCPUs (AMD EPYC)."]}